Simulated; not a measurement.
{"formula": "MnTe2", "space_group": "Pa-3", "property": "surface energy and work function", "of": {"face": "(1 0 0)", "termination": "Te, with Mn at 0.80 Å beneath it as cut"}, "method": {"name": "r²SCAN+rVV10 on a slab", "program": "dft", "known_error": "In our r²SCAN tests on four faces of Fe and Ni, work functions were 0.25 to 1.0 eV too low, and Fe's mean surface energy matched measurement; other magnets' are untested."}, "notes": ["The slab was started in the crystal's magnetic order, and no other was tried at the face.", "The surface stress is rough: in our test on one face of a metal, it went from 0.8 to 1.9 N/m with the mesh and the thickness.", "The moments are sizes, for each element's outermost atoms, however deep those lie. Each is within a sphere whose radius is about 0.4 of its atom's shortest bond, so a change in that bond at the face changes the value by that alone.", "The cut breaks 8.4 Mn–Te (2.89 Å) bonds per nm², for the two new faces together.", "The slab is bare and stoichiometric. A learned potential (PET-OMat) chose its cut and starting positions, from which r²SCAN+rVV10 relaxed it. A reconstruction may have been missed, and no other thickness was tried.", "The values leave out spin–orbit coupling.", "The remaining notes are on the crystal's structure and ground state.", "r²SCAN+rVV10 can give a metal moments that are too large, or that the real one lacks, and can choose the wrong order.", "r²SCAN's large moments on Mn made several metals' volumes over 5% too large in our tests."], "caution": "Some of these results are doubtful; see the notes after them.", "structure": {"cell": {"a": 6.898}, "sites": [["Mn", "4a", 0, 0, 0], ["Te", "8c", 0.3837, 0.3837, 0.3837]], "relaxed_in": "r²SCAN+rVV10", "starting_structure": "a measured one from the Crystallography Open Database", "slab": {"atoms": 24, "thickness_A": 13.8, "surface_cell": {"a": 6.88, "b": 6.9, "gamma": 90.0}}}, "values": {"surface_energy_J_per_m2": 0.43, "work_function_eV": null, "tensile_surface_stress_averaged_over_directions_N_per_m": 0.8, "outer_atoms_move_out_from_slab_middle_A": {"Te": 0.08}, "moment_within_spheres_of_topmost_atoms_μB": {"Mn": 4.34}, "their_moment_within_spheres_in_the_crystal_μB": {"Mn": 4.36}}, "ground_state": {"method": "r²SCAN+rVV10", "program": "dft", "energy_above_hull_meV_per_atom": 0, "magnetic_order": "antiferromagnetic"}, "notes_on_the_results": {"notes": ["The crystal has next to no gap, but the slab has one of 0.56 eV, and its Fermi level is taken at the middle of that. So its levels are unreliable, and aren't given as values.", "Another cut of this face gives 0.72 J/m².", "The remaining notes are on the crystal's structure and ground state.", "In its magnetic order, a distortion strains the crystal by up to 0.3%, which is averaged out in the structure that is given.", "The ground state's bands, in r²SCAN+rVV10, touch or overlap only slightly, and that functional can close a real gap."]}, "run_times": {"this_property": ["The learned potential PET-OMat, first guess at the structure, which DFT may not use (12 atoms): 10 s on 4 vCPUs (AMD EPYC).", "The learned potential PET-OMat, screening and relaxations of candidate slabs, 3 runs (at most 96 atoms): from 46 s (1 face) to 3.2 min (8 faces) on 16 vCPUs, summing to 5.1 min.", "r²SCAN+rVV10 relaxation in a fixed cell, 5 runs (spin-polarised, cell with vacuum): from 1.9 min (24 atoms, 36 k-points, 5 steps) to 7.9 min (36 atoms, 24 k-points, 11 steps) on 16 vCPUs (AMD EPYC), summing to 27 min.", "r²SCAN+rVV10 single point, 8 runs (spin-polarised): from 59 s (12 atoms, 640 k-points) to 3.4 min (48 atoms, 32 k-points, cell with vacuum) on 16 vCPUs (AMD EPYC), summing to 16 min.", "r²SCAN+rVV10 single point with band energies (24 atoms, 64 k-points, bands at 16 k-points, spin-polarised, cell with vacuum): 1.9 min on 16 vCPUs (AMD EPYC).", "Together these used 14 vCPU-hours.", "These runs were for 5 cuts of its faces together."]}}